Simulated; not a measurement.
{"formula": "K4AmO4", "space_group": "C2/m", "property": "magnetic ground state among collinear orders", "method": {"name": "r²SCAN", "program": "dft", "known_error": "On compounds of Ce, Yb and the actinides in our tests, it told rightly whether a magnet has a net moment or is an antiferromagnet in 29 of 41, and gave moments to 30 of 43 that have no magnetic order."}, "notes": ["The moments are spins alone, and a site's is that within a sphere whose radius is about 0.4 of its atom's shortest bond.", "A label such as O1 counts that element's sites, in the structure's order.", "The values with spin–orbit coupling rest on a further run, with no atom moved and the spins started along c. All the others leave it out.", "Nearly all the compounds of Am from which the hull is built are copies of like elements' compounds, so a missing competing phase is likelier than usual.", "A partly filled 5f shell has several states in r²SCAN, and a calculation can end in one that is up to 0.1 eV per atom above the lowest, with another gap and another ranking of the magnetic orders. In our tests against measurement, r²SCAN bound trivalent americium too weakly, by about 0.8 eV for each Am atom, and tetravalent by 0.4. So it can make americium divalent where it really isn't.", "The moments on americium are the spins alone, without the orbital moment, which opposes the spin and is usually as large or larger. The real moments on americium, and their order, may be quite different, or they may vanish.", "r²SCAN puts the filled 5f levels of americium too high and the empty ones too low, so the real gap may be much wider than r²SCAN's, as it was by 1.5 to 2 eV in our tests of three dioxides.", "The ground state's two gaps alone don't show whether spin–orbit coupling has inverted the bands."], "caution": "Some of these results are doubtful; see the notes after them.", "values": {"magnetic_order": "ferromagnetic", "kind_of_order_is_decided_in_this_method": false, "net_moment_μB_per_formula_unit": 5.0, "magnetisation_T": 0.33, "site_moments_μB": {"Am": 4.64, "O1": -0.08, "O2": -0.07}, "with_spin_orbit": {"sizes_of_spin_moments_μB": {"Am": 4.43}, "net_spin_moment_μB_per_formula_unit": 4.84}, "without_it_on_the_same_k_points": {"sizes_of_spin_moments_μB": {"Am": 4.64}, "net_spin_moment_μB_per_formula_unit": 5.0}, "list_of_orders": [{"order": "parallel spins", "energy_meV_per_magnetic_atom": 0}, {"order": "spins opposed in none of the Am–Am pairs at 3.68 Å, none at 6.57 Å and all at 8.02 Å", "energy_meV_per_magnetic_atom": 0.5}, {"order": "spins opposed in none of the Am–Am pairs at 3.68 Å, all at 6.57 Å and none at 8.02 Å", "energy_meV_per_magnetic_atom": 0.6}, {"order": "spins opposed in half of the Am–Am pairs at 3.68 Å, 3/4 at 6.57 Å and 1/4 at 8.02 Å", "energy_meV_per_magnetic_atom": 0.9}, {"order": "spins opposed in all of the Am–Am pairs at 3.68 Å, half at 6.57 Å and half at 8.02 Å", "energy_meV_per_magnetic_atom": 2.0}]}, "structure": {"cell": {"a": 12.613, "b": 3.678, "c": 8.837, "beta": 120.7}, "sites": [["K", "4i", 0.2084, 0, 0.8257], ["K", "4i", 0.3767, 0, 0.5955], ["Am", "2a", 0, 0, 0], ["O", "4i", 0.1737, 0, 0.2502], ["O", "4i", 0.4328, 0, 0.0947]], "relaxed_in": "r²SCAN", "starting_structure": "a guess, made by putting other elements into another crystal's structure, with its cell estimated from like compounds, by learned potentials and a fit to DFT's volumes"}, "ground_state": {"method": "r²SCAN", "program": "dft", "energy_above_hull_meV_per_atom": 30}, "notes_on_the_results": {"notes": ["By their coarse meshes of k-points, the list's energies can be several meV off.", "The magnetic order is undecided, since the lowest states are too close to rank with confidence. One of them has opposed spins and no net moment, and the values are for another.", "This is the lowest state found from seven collinear starts. The list's distances and energies, per Am, are from rougher runs with fewer k-points, on the structure relaxed from parallel spins. With the full k-points, and relaxed only where that promised a gain, the best other state lies 0.5 meV per Am higher. The list leaves out further states, from +1.0 up."]}}